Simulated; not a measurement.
{"property": "binding of a point defect to a dislocation", "host": "Si", "host_structure": "diamond-cubic", "dislocation": "Frank partial of interstitial type", "burgers_vector": "1/3⟨111⟩, 3.14 Å long", "line": "⟨110⟩", "fault_plane": "{111}", "form": "5/7 ring, with every atom fourfold (rings as seen along the line)", "defect": "interstitial S", "series": ["Interstitials at the Frank partial of interstitial type in Si, by defect", "Interstitial S at the dislocations of Si, by dislocation", "Interstitial S at the Frank partial of interstitial type in diamond-cubic elements, by host"], "definition": "The defect's energy in the perfect crystal less that at its best place found at the core, each over the same cell without it, so that a positive value means attraction. The defect is defined by the atoms added and removed, and may take any shape. The main value has the Fermi level at the middle of each method's own gap, and on each side the charge that HSE06 makes stable there, among those found. The cores' own bands keep their filling.", "cell": "A periodic cell of 624 atoms, 15.4 Å long along the line, has two straight dislocations of opposite sign, joined by a ribbon of extrinsic stacking fault. Each lies 19 Å from the nearest other, and the cell was strained to cancel its mean stress, except along the line. One dislocation takes the defect.", "method": "Plane-wave PAW DFT in our DFT code, at 0 K, with no vibrations or spin–orbit coupling. Every run has a cutoff of 330 eV (the middle of its fade, and below the program's default for many elements) and Gaussian smearing of 0.01 eV. r²SCAN relaxed the structures, at its own lattice. The values in HSE06 and a dielectric-dependent r²SCAN hybrid (8.5% exact exchange, which is 1/ε∞ in r²SCAN) are single points on those. Each supercell's energy follows our DFT code's search for lower electronic states, magnetic ones included. The reference is a perfect supercell of 576 atoms with the same length along the line. Forces are under 0.02 eV/Å, at the k-point (¼, ¼, ¼). Charged cells have Kumagai and Oba's correction, with r²SCAN's static permittivity (a mean of 11.7), and the two cells are aligned by the potential at the atoms farthest from the cores. A charge counts only where our own test finds its carriers bound to the defect, and not spread through the cell or along a core. A carrier that only a hybrid's own relaxation would trap is missed.", "search": "At the core the learned potential PET-MAD made 96 relaxations, from unlike hollows and other places and from random leaps. At each charge of the main search another learned potential relaxed 76 starts. In 32 more in all, the interstitial had changed places with a near atom. DFT relaxed 7 structures: the lowest of those. The perfect crystal was searched likewise, with 6 in DFT.", "known_errors": "This kind of calculation missed its small check against measurements. In Si, r²SCAN binds neutral O 44% and neutral B 90% more strongly than measured, and neutral Au 53% more weakly, though measurements average over sites. A weaker check of sites, mostly against images of nitride alloys, passed with 9 of 10: in eight cases in GaN, AlN and diamond (four from one experiment) r²SCAN puts the solute on the observed side of the core, as its size alone would, and in GaN it picks the dislocation that gathers more Al, but not the one that gathers more Mg. Binding energies in other hosts, and the charge levels, are unchecked. In 15 repeats, a cell with 1.8 times the atoms changed r²SCAN's binding by 0.025 eV (3%) on average, and by up to 0.08 eV (20%) for a charged dopant in GaAs. In 5, a longer line changed it by 0.016 eV (1%) on average. In 29 random cases, two searches from different seeds, one twice as wide and neither with exchanges of atoms, gave main values within 0.05 eV in 25. For a vacancy and an interstitial in SiC they differed by 0.6 and 0.7 eV (19 and 66%). In 6 cases the energy at some charge differed by over 0.1 eV, so the other charges and the levels are less sure. On 67 bindings in 14 semiconductors, r²SCAN in VASP differed by 0.024 eV (2%) on average, and at most by 0.18 eV (43%), for Cu in InP. That leaves out five in which VASP ended in another spin state, and those in which it gave no value. In 58 tests of r²SCAN, PBEsol and RPBE on small cells, these settings gave forces within 0.5% of those at 600 eV with the default cores.", "charge": {"at_the_core": 0, "in_the_perfect_crystal": 0}, "binding_energy_eV": {"r²SCAN": 2.22, "HSE06": 2.22, "dielectric-dependent r²SCAN hybrid": 2.28}, "agreement": "All find attraction. They span 0.06 eV, or 3% of their mean size.", "by_charge": {"+2": {"r²SCAN at the core": "not calculated", "r²SCAN in the perfect crystal": "3 Si at 2.10–2.27 Å, 0.0 μB, and metastable, as freeing carriers to a band gains 1.01 eV"}, "+1": {"r²SCAN at the core": "not calculated", "r²SCAN in the perfect crystal": "leaves holes in a band"}, "0": {"r²SCAN at the core": "2 Si at 2.11–2.15 Å, 0.0 μB", "r²SCAN in the perfect crystal": "2 Si at 2.10 Å, 0.0 μB", "binding_eV": {"r²SCAN": 2.22, "HSE06": 2.22}}}, "charge_levels": {"about": "Transitions between the charges that count, in eV above the perfect crystal's valence edge, so with no shallow, hydrogen-like ones. HSE06 has only the charges that r²SCAN makes stable in or near its gap, at the core or in the crystal. The core's are given only within the window in which the clean core stays neutral, as judged by the clean array's bands and by opening a bond to trap two carriers.", "r²SCAN": {"crystal's_gap": 0.77, "in_the_perfect_crystal": "none found", "window": [0.16, 0.42], "at_the_core": "none found", "binding_eV_with_the_Fermi_level_at_the_window's_ends": [2.22, 2.22]}, "HSE06": {"crystal's_gap": 1.15, "in_the_perfect_crystal": "none found", "window": [0.19, 0.8], "at_the_core": "none found", "binding_eV_with_the_Fermi_level_at_the_window's_ends": [2.22, 2.22]}}, "by_place": {"about": "r²SCAN's binding at each unlike place that it relaxed, with the charge 0 there and in the perfect crystal.", "columns": ["x from the core's middle (Å)", "y", "the clean site's volume (% over the crystal's)", "nearest atoms", "binding (eV)"], "rows": [[-2.1, 1.2, 2.4, "2 Si at 2.11–2.15 Å", 2.22], [-2.2, 1.2, 3.7, "2 Si at 2.13 Å", 2.21], [-3.3, -0.9, 5.7, "2 Si at 2.15–2.19 Å", 2.08], [-1.8, -2.0, 3.7, "2 Si at 2.14–2.17 Å", 1.91], [-1.0, -2.3, 2.5, "2 Si at 2.12–2.14 Å", 1.87], [-0.2, 0.9, -0.9, "2 Si at 2.10–2.12 Å", 1.34], [0.9, 1.2, -5.6, "3 Si at 2.18–2.30 Å", 1.14]]}, "structures_in_r²SCAN": {"about": "Of the main states. Atoms are given in Å from the guest, with z along the line, and at the core y normal to {111}. The crystal's nearest neighbours are 2.36 Å apart. An interstitial's clean site is the six nearest atoms of the clean cell. A Löwdin charge depends on its basis, and suits only a comparison of the two places.", "clean_core": {"period_ang": 3.85, "in_7.70_ang_of_line": {"rings_of_3_4_5_or_7_atoms": {"5": 4, "7": 6}, "atoms_without_their_four_usual_neighbours": {}}, "shortest_and_longest_bonds_ang": {"Si–Si": [2.26, 2.54]}, "least_and_greatest_bond_angle_deg": [86, 133]}, "at_the_core": {"ang_from_the_core's_middle": 2.4, "side": "away from the extra half-plane (stretched)", "clean_site's_Voronoi_volume_percent_over_the_crystal's": 2.4, "electron's_potential_energy_at_the_clean_site_over_the_far_atoms'_eV": -0.15, "nearest_atoms": "2 Si at 2.11–2.15 Å", "host_atoms_that_moved_over_0.3_bonds": 1, "Lowdin_charge_e": -0.26, "moment_added_to_the_cell_muB": 0.0, "atoms": ["S 0.00 0.00 0.00", "Si -0.81 1.94 0.17", "Si -0.86 -1.88 0.58", "Si 2.28 -1.61 -0.41", "Si 0.27 -2.55 -1.36", "Si 1.41 2.83 0.01", "Si 2.81 -0.28 1.53", "Si -1.96 2.22 -1.83", "Si 2.77 -0.26 -2.24", "Si -0.82 -1.34 -3.27", "Si -1.94 2.15 2.20", "Si 0.24 -2.51 2.63", "Si 2.56 2.04 1.88", "Si 2.57 2.07 -1.91", "Si -3.17 -2.17 0.37", "Si -0.71 1.24 -3.60"]}, "in_the_perfect_crystal": {"nearest_atoms": "2 Si at 2.10 Å", "host_atoms_that_moved_over_0.3_bonds": 0, "Lowdin_charge_e": -0.22, "moment_added_to_the_cell_muB": 0.0, "relaxation_volume_from_the_cell's_pressure_ang3": 18.8, "atoms": ["S 0.00 0.00 0.00", "Si 0.86 1.85 0.49", "Si 0.85 -1.85 0.51", "Si -0.31 2.25 -1.52", "Si -1.47 -2.25 0.50", "Si -2.48 -1.20 -1.41", "Si -2.46 1.20 -1.44", "Si 2.01 -2.15 -1.49", "Si -0.29 2.14 2.50", "Si 0.83 -1.17 -3.30", "Si -2.44 1.17 2.37", "Si 0.84 1.21 -3.32", "Si -2.45 -1.21 2.39", "Si 3.16 2.05 0.48", "Si 1.99 -2.05 2.51", "Si -3.59 1.98 0.48", "Si -1.38 -1.98 -3.35"]}}, "run_times": ["r²SCAN relaxation of the host alone in the dipole's cell, with a search for lower electronic states, in our DFT code (624 atoms): 403 s on 32 vCPUs (AMD EPYC).", "a search of a defect's sites and shapes, with the learned potential PET-MAD, 2 runs (576 to 624 atoms): 429 to 606 s each on 16 vCPUs (AMD EPYC).", "r²SCAN relaxation of the defect in the dipole's cell, with a search for lower electronic states, in our DFT code, 7 runs (625 atoms): 30 to 35 s each on one H100.", "relaxations with a learned potential, and not DFT, 9 runs (577 to 625 atoms): 8 to 22 s each on one shared H100.", "r²SCAN relaxation of the host after the guest has left, in the dipole's cell, with a search for lower electronic states, in our DFT code (624 atoms): 31 s on one H100.", "HSE06 single point of the defect in the dipole's cell, with a search for lower electronic states, in our DFT code (625 atoms): 52 s on one H100.", "HSE06 single point of the host alone in the dipole's cell, with a search for lower electronic states, in our DFT code (624 atoms): 51 s on one H200.", "r²SCAN relaxation of carriers that the clean core traps, in the dipole's cell, with a search for lower electronic states, in our DFT code, 2 runs (624 atoms): 420 to 443 s each on 32 vCPUs (AMD EPYC).", "dielectric-dependent r²SCAN hybrid single point of the defect in the dipole's cell, with a search for lower electronic states, in our DFT code (625 atoms): 69 s on one H100.", "dielectric-dependent r²SCAN hybrid single point of the host alone in the dipole's cell, with a search for lower electronic states, in our DFT code (624 atoms): 70 s on one H100.", "r²SCAN relaxation of the host alone in the perfect supercell, with a search for lower electronic states, in our DFT code (576 atoms): 321 s on 32 vCPUs (AMD EPYC).", "r²SCAN relaxation of the defect in the perfect supercell, with a search for lower electronic states, in our DFT code, 6 runs (577 atoms): 330 to 1,102 s each on 32 vCPUs (AMD EPYC).", "HSE06 single point of the defect in the perfect supercell, with a search for lower electronic states, in our DFT code (577 atoms): 52 s on one H100.", "HSE06 single point of the host alone in the perfect supercell, with a search for lower electronic states, in our DFT code (576 atoms): 47 s on one H100.", "dielectric-dependent r²SCAN hybrid single point of the defect in the perfect supercell, with a search for lower electronic states, in our DFT code (577 atoms): 57 s on one H200.", "dielectric-dependent r²SCAN hybrid single point of the host alone in the perfect supercell, with a search for lower electronic states, in our DFT code (576 atoms): 56 s on one H200."]}